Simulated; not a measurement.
{"formula": "Sc3TlB", "space_group": "Pm-3m", "property": "Bader charges", "method": {"name": "r²SCAN, with Bader's analysis of the density", "program": "our DFT code", "known_error": "In our tests on over 100 crystals, our DFT code's and VASP's mean charges of an element differed by 0.01 e in the median, and by about 0.3 e at most, in perchlorates, where our DFT code's match a calculation with all the electrons."}, "notes": ["A Bader charge is not an oxidation state: in a salt it's usually smaller, and in an alloy it also counts how the atoms share the space.", "Our own script averages the atoms' charges, and gives any maximum of the density on a bond between two like atoms of a non-metal or metalloid to those atoms.", "Electrons between the atoms, as in an electride, count as an atom's unless the density has a maximum there.", "The values leave out spin–orbit coupling."], "structure": {"cell": {"a": 4.674}, "sites": [["Sc", "3c", 0, 0.5, 0.5], ["Tl", "1a", 0, 0, 0], ["B", "1b", 0.5, 0.5, 0.5]], "relaxed_in": "r²SCAN", "starting_structure": "a calculated one from the Materials Project"}, "values": {"mean_charges_e": {"Sc": 1.53, "Tl": -2.11, "B": -2.48}, "mean_basin_volumes_Å3": {"Sc": 12.5, "Tl": 42.8, "B": 21.9}}, "ground_state": {"method": "r²SCAN", "program": "our DFT code", "energy_above_hull_meV_per_atom": 70, "magnetic_order": "none"}, "run_times": {"this_property": ["Our DFT code, r²SCAN single point with Bader charges (5 atoms, 864 k-points): 7 s on 4 vCPUs (AMD EPYC)."]}}